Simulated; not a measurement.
{"formula": "NaNpSeS", "space_group": "R3m", "property": "refractive index and optical absorption", "method": {"name": "r²SCAN+rVV10 by independent particles, moved to HSE06's gap, without excitons, local fields, phonons or spin–orbit coupling", "program": "dft", "known_error": "We have no test on magnets, and in our tests on 54 other crystals with direct gaps over 1.2 eV, it missed the refractive index measured below the gap by 3% on average."}, "notes": ["Spin–orbit coupling, which is left out, splits a partly filled f shell, and may change the gap and this spectrum markedly.", "The onsets share the error of HSE06's gap. We have no test on such magnets, and in our tests on four magnetic dioxides of actinides HSE06 missed the measured gap by 0.3 eV on average.", "The remaining notes are on the crystal's structure and ground state.", "A partly filled 5f shell has several states in r²SCAN, and a calculation can end in one that is up to 0.1 eV per atom above the lowest, with another gap and another ranking of the magnetic orders.", "The ground state's moments on neptunium are the spins alone, without the orbital moments that spin–orbit coupling brings. The real moments on neptunium, and their order, may be quite different, or they may vanish.", "r²SCAN puts the filled 5f levels of neptunium too high and the empty ones too low, so the real gap may be much wider than r²SCAN's.", "With spin–orbit coupling a gap in r²SCAN+rVV10 is usually too narrow, so it needn't be nearer the real one than the gap without.", "r²SCAN+rVV10 can choose the wrong magnetic order, or give one to a crystal that really has none."], "caution": "Some of these results are doubtful; see the notes after them.", "structure": {"cell": {"a": 4.115, "c": 21.195}, "sites": [["Na", "3a", 0, 0, 0], ["Np", "3a", 0, 0, 0.1674], ["Se", "3a", 0, 0, 0.5812], ["S", "3a", 0, 0, 0.7624]], "relaxed_in": "r²SCAN+rVV10", "starting_structure": "a calculated one from the Alexandria database"}, "values": {"refractive_index_at_long_wavelengths": 2.58, "electronic_permittivity": 6.7, "refractive_index_at_589_nm": 2.54, "refractive_index_at_589_nm_by_polarisation": {"across c": 2.63, "along c": 2.41}, "birefringence_at_long_wavelengths": 0.61, "birefringence_at_589_nm": 1.604, "abbe_number": null, "onset_of_direct_absorption_at_1_per_μm_eV": 1.63, "onset_above_band_gap_eV": 0.09, "onset_of_direct_absorption_at_10_per_μm_eV": 1.71, "direct_absorption_at_589_nm_per_μm": 8.1, "efficiency_of_an_ideal_solar_cell_0.5_μm_thick_by_direct_absorption_percent": 28.1}, "ground_state": {"method": "r²SCAN+rVV10", "program": "dft", "energy_above_hull_meV_per_atom": 69, "magnetic_order": "antiferromagnetic", "kind_of_order_is_decided_in_this_method": false}, "notes_on_the_results": {"notes": ["Every transition is moved up by 0.77 eV, which makes the least direct gap 1.63 eV, as in HSE06. The band gap in HSE06 is 1.54 eV, and without phonons nothing is absorbed between the two.", "The transition across r²SCAN+rVV10's least direct gap is allowed: its Kane energy 2|p|²/m is 1.00 eV, as a mean over polarisations (1.5 across c and 0.00 along c).", "Some polarisation reaches 1 per μm at 1.63 eV, and at 2.39 eV all of them do, a spread of 0.77 eV. By axis, it is first reached at 1.63 eV across c and 2.39 eV along c.", "Up to 9 eV, the mean ε₂, smoothed by 0.1 eV, has 5 peaks, of which the lowest in energy and the most prominent are 5.0 at 1.8 eV, 4.5 at 2.4 eV, 6.7 at 5.5 eV and 7.3 at 8.4 eV.", "Light of 589 nm lies above the direct gap, so the index there is the real part of a complex one, which we haven't tested and which can change fast with the wavelength. The mean index doesn't rise from 656 nm to 486, where it is 2.87 and 2.44, so it has no Abbe number.", "The mean indices, the absorption, its onsets and the efficiency are from n and k averaged over the three principal polarisations, whose permittivities are the eigenvalues of the complex tensor. The electronic permittivity is the mean of those eigenvalues in the static limit, and so needn't be the mean index squared. At 589 nm the three polarisations have indices of 1.80, 2.41 and 3.40, and coefficients 4πk/λ of 24, 0.12 and 0.06 per μm. The calculated state has less symmetry than the space group, so the principal polarisations aren't those that the space group singles out, and this spectrum is that of one domain. A figure across c is from ε averaged over that plane. The onsets that are given for single polarisations are for linear ones, which needn't be these. Where the polarisations differ much, a real film or powder can be far from their mean, depending on its grains' size and orientation.", "Sunlight (AM1.5G) offers 27.7 mA/cm² above the band gap of 1.54 eV, of which a film 500 nm thick on a mirror, with no reflection at its front, absorbs 24.6 by direct transitions. With only the radiative loss of a perfect absorber with that gap, a film's efficiency would be 28.1%.", "In a magnet one shift for all transitions is crude, and those within an ion's own shell, which colour many such crystals, are missing. With Np, spin–orbit coupling could lower the edge by anything from almost nothing to about 1.2 eV, and no value from this spectrum is corrected for that. If p, d or f levels of Np form a band edge, spin–orbit coupling mixes them, which can shrink the spread between polarisations. r²SCAN+rVV10 misplaces the f levels of Np, so the transitions from or to them are unreliable.", "The order of its spins splits polarisations that the given structure makes alike, so the spread of the onsets is unsure, and the birefringence may owe something to that order.", "The remaining notes are on the crystal's structure and ground state.", "In rougher runs, whose k-points may differ, another magnetic order lies only 0.8 meV per Np above the one that is given, and has a gap in r²SCAN+rVV10 that is about 0.4 eV wider.", "A run with spin–orbit coupling can settle in several states, so it was started both afresh and from the saved density of a run without the coupling. The start from the density gives the values with the coupling, since it ended 198 meV per Np atom below the fresh start, which had a gap of 0.35 eV. These starts can't rule out a still lower state. Each run that read the density was on the DFT code, and its time includes a repeat of the run that saved it."]}, "run_times": {"this_property": ["HSE06 single point with band energies, 2 runs (8 atoms, 45 k-points, bands at 7 k-points, spin-polarised): 4.7 to 5.8 min each on 16 vCPUs.", "PBEsol+U single point, with its SCF unconverged (8 atoms, 12 k-points, spin-polarised): 72 s on 4 vCPUs (Intel Xeon).", "PBEsol+U single point, 2 runs (8 atoms, 12 k-points, spin-polarised): 8 to 23 s each on 4 vCPUs (Intel Xeon).", "PBEsol+U search for the lowest filling of the orbitals (8 atoms, 12 k-points, spin-polarised, light settings): 52 s on 4 vCPUs (Intel Xeon).", "r²SCAN+rVV10 single point with independent-particle optics, 2 runs (8 atoms, 200 k-points, spin-polarised): 55 s (1 k-point for the optics, 37 empty bands) and 10 min (62 empty bands, k·p interpolation between the k-points) on 16 vCPUs (Intel Xeon).", "Together these used 5.9 vCPU-hours."]}}